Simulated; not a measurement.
{"material": "amorphous Al₄₃Na₂₉Si₂₈ oxide", "nominal_atomic_percent": {"Al": 18.3, "Na": 12.34, "O": 57.45, "Si": 11.91}, "how_its_cells_were_made": "The learned potential PET-MAD-S 1.6 cooled 6 melts of about 100 atoms (starting temperature 3700 to 4300 K) at 81 to 94 K/ps, with its pressure corrected to DFT's, to 45% of their starting temperature, and then to 300 K in a few ps. VASP, in r²SCAN+rVV10 without spin, then relaxed each glass's atoms and volume at 0 K. Springs kept the hot anions from pairing. So fast a quench leaves more disorder than a real glass has, and the composition may really crystallise or unmix.", "cell": "Number 5 of 6. One cell's values scatter about the glass's.", "atoms_in_the_cell": {"Al": 19, "Na": 13, "O": 59, "Si": 12}, "structure": {"method": "A learned potential's quench, last relaxed in r²SCAN+rVV10 by our DFT code.", "cubic_cell_side_angstrom": 11.267, "positions_angstrom": {"Al": [[2.56, 2.75, 10.02], [5.96, 10.95, 6.3], [3.26, 10.63, 7.73], [10.52, 5.62, 4.52], [5.18, 6.16, 1.38], [3.08, 8.45, 0.63], [11.05, 0.93, 9.0], [7.17, 1.63, 2.62], [8.56, 3.19, 9.46], [9.76, 9.58, 1.95], [0.27, 2.56, 5.12], [1.53, 9.89, 9.71], [4.13, 0.14, 10.69], [7.59, 5.58, 0.36], [9.27, 3.74, 1.4], [10.29, 6.63, 1.62], [4.14, 4.7, 4.18], [6.88, 8.81, 1.93], [8.11, 10.28, 4.36]], "Na": [[7.28, 6.04, 3.45], [1.63, 5.3, 6.86], [3.83, 2.13, 2.05], [6.02, 8.11, 6.69], [3.04, 0.95, 4.76], [5.89, 2.82, 11.06], [9.0, 0.94, 6.66], [0.12, 0.69, 1.07], [1.93, 6.36, 10.11], [1.41, 8.08, 3.8], [6.04, 4.12, 7.63], [10.31, 7.56, 10.16], [6.22, 8.01, 10.26]], "O": [[11.03, 0.13, 7.4], [10.96, 6.29, 6.03], [0.25, 10.96, 10.14], [7.34, 2.93, 5.33], [7.0, 2.39, 9.14], [0.38, 4.15, 4.23], [8.89, 5.47, 1.66], [2.83, 0.89, 7.01], [7.04, 0.28, 7.56], [5.78, 2.53, 3.25], [8.4, 3.77, 11.16], [8.53, 2.92, 2.86], [9.99, 8.19, 0.99], [9.74, 10.71, 4.94], [8.33, 9.14, 2.97], [4.64, 9.99, 6.98], [0.59, 1.11, 4.21], [0.94, 10.06, 5.34], [11.19, 10.16, 2.83], [2.95, 3.37, 3.67], [2.9, 8.82, 2.35], [4.99, 3.85, 5.44], [4.04, 7.05, 0.39], [3.23, 3.25, 8.41], [5.55, 0.3, 9.78], [0.52, 6.74, 8.45], [8.11, 0.14, 9.99], [1.69, 9.66, 7.84], [7.12, 9.72, 0.47], [10.97, 3.32, 1.22], [4.06, 10.07, 0.6], [6.51, 6.52, 8.12], [7.59, 0.51, 3.76], [8.32, 4.57, 8.43], [10.66, 8.74, 7.02], [3.66, 0.14, 2.89], [6.98, 9.76, 5.53], [1.8, 8.54, 10.74], [5.98, 4.9, 0.46], [5.32, 1.17, 5.56], [9.84, 2.13, 9.08], [3.08, 10.73, 9.48], [8.09, 6.52, 10.24], [2.59, 5.65, 4.51], [1.76, 4.03, 10.84], [1.7, 4.9, 2.02], [3.54, 1.76, 11.07], [7.04, 1.14, 0.96], [9.83, 2.56, 5.32], [11.26, 5.83, 0.35], [8.93, 4.91, 4.51], [1.34, 1.88, 8.98], [5.47, 9.35, 2.76], [1.32, 2.95, 6.46], [5.01, 5.63, 3.04], [10.93, 6.64, 3.22], [9.31, 11.05, 1.08], [6.74, 7.12, 1.42], [9.15, 7.0, 7.93]], "Si": [[7.96, 6.13, 8.64], [2.21, 2.24, 7.6], [5.81, 2.53, 4.89], [4.06, 10.0, 2.34], [1.84, 4.55, 3.57], [11.2, 10.88, 4.28], [6.9, 0.77, 9.07], [0.37, 9.99, 6.88], [8.68, 3.31, 4.52], [7.88, 11.14, 0.31], [10.67, 7.13, 7.38], [0.76, 4.47, 0.75]]}}, "density": {"method": "The volume that VASP's r²SCAN+rVV10 gave after the learned potential's quench.", "known_error": "It was 4% from the measured density (root mean square) in 45 oxide glasses and dense films.", "g_per_cm3": 2.43}, "thermal_conductivity": {"method": "Calculated by the harmonic theory of Allen and Feldman, in r²SCAN+rVV10 without spin, by our plane-wave PAW DFT code. That relaxed the cell's atoms again at its volume, to 0.003 eV/Å, and found its force constants by perturbation theory, at 500 eV and Γ. They were interpolated to 4×4×4 wavevectors, with the long-ranged forces of the Born charges. A mode's diffusivity sums its couplings to the others by the heat flux, and we gave that sum's delta function a Gaussian's standard deviation of 1.2 meV, which is four spacings of the lower half of the modes. The modes have Bose–Einstein statistics, and the structure is frozen at every temperature. Anharmonicity, the long free paths of sound waves, any electrons' heat and a film's interfaces are left out.", "known_error": "It usually reads low, and it failed its check on films. For about 55 bulk oxide glasses at room temperature, it gave a median 0.8 of the measured value, and 0.65 to 1.1 for eight in ten. About a quarter of those were measured as diffusivities, which we multiplied by our own heat capacities. For 19 oxide and nitride films the median was 0.8 too, but that range was 0.5 to 1.6, and it predicted the changes between one laboratory's films no better than assuming none. In–Zn and In–Ga–Zn oxides read 0.45 to 0.75, and no oxide of Hf or Zr could be checked. Other temperatures are nearly unchecked, and the cold values can be much lower still, as Si₃N₄'s was at 100 K.", "at_300_k_w_per_m_k": 0.835, "along_x_y_and_z_at_300_k_w_per_m_k": [0.815, 0.796, 0.896], "by_temperature_w_per_m_k": {"100 K": 0.427, "150 K": 0.591, "200 K": 0.702, "250 K": 0.779, "300 K": 0.835, "400 K": 0.91, "500 K": 0.954, "600 K": 0.982}}, "dielectric_response": {"method": "Perturbation theory in r²SCAN+rVV10 by our DFT code, on a shifted 2×2×2 mesh, with the ions' part from the harmonic modes at Γ. One soft mode can dominate that part in a cell.", "known_error": "These weren't themselves checked against measurements. In 356 oxide cells both constants were a median 2% above those of a method in VASP, whose static constant erred by about 25% against measured oxides. That one was 1.6 to 1.8 times too high for five of nine films with much La or Zr, and only 0.4 to 0.6 of the four highest measured constants, those of Nb₂O₅, SrTa₂O₆, LaLuO₃ and a bismuth borate.", "electronic_dielectric_constant": 2.29, "static_dielectric_constant": 6.22, "mean_born_charges_e": {"Al": 2.49, "Na": 1.08, "O": -1.63, "Si": 2.92}}, "run_times": ["r²SCAN+rVV10 relaxation, perturbation theory with a field and Allen–Feldman sums in our DFT code (103 atoms): 435 s on 16 vCPUs (AMD EPYC)."]}